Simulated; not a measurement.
{"material": "amorphous Sn₆₈Ga₃₂ oxide", "family": "amorphous oxide semiconductors", "design": {"base": "Sn", "second": "Ga", "second_percent": 32, "third": null, "third_percent": 0, "fourth": null, "fourth_percent": 0}, "nominal_atomic_percent": {"Ga": 11.27, "O": 64.79, "Sn": 23.94}, "method": "One cell of this glass, which learned potentials quenched from the melt and DFT then relaxed. One cell's values scatter about the glass's. Springs kept the hot anions from pairing. So fast a quench leaves more disorder than a real glass has, and the composition may really crystallise or unmix. VASP then calculated the cells in r²SCAN+rVV10 at one k-point, without spin. A cell counts as relaxed if no force is over 0.15 eV/Å. A learned potential proposes how the ions follow a strain or a field, and directions in which it slides are pinned. That can leave one cell's modulus a fifth too high. The moduli are Voigt's averages, an upper bound. Neighbours are counted within 1.32 times the cation's usual distance to its three nearest anions, and their means are over the cations. The mean bond length averages each kind of bond's median. The formation energy is from the elements' crystals and molecules, whose runs had their own cutoff and k-meshes, with no correction. The electrons' responses are plain r²SCAN's. ε∞ is from our DFT code, by perturbation theory on a 3×3×3 mesh, with the cells as VASP had relaxed them. The ions' part of κ is VASP's, with Born charges from a finite field at one k-point. The spectrum is VASP's, of independent electrons on a 3×3×3 mesh, with the empty bands raised by HSE06's shift. Tauc's line is fitted where α is 30,000 to 200,000 per cm, and no gap is given where it ends well below the cells' lowest transitions. The index is at 633 nm, from our DFT code's ε∞, with that spectrum's dispersion.", "check_against_measurements": {"summary": "Against measurements on dense films and bulk glasses of oxides and oxynitrides, this method's mean error, and its root-mean-square error in a change, were: density 1% low and 5% (45 cases); Young's modulus 18% low and 21% (29 cases); index 1% high and 3% (34 cases); dielectric constant κ 3% low and 37% (76 cases); Tauc gap 13% low and 23% (31 cases, and 1 with no value). Over amorphous materials of all sorts, they were 1% high and 2% for 50 bond lengths, and 1% high and 13% for 53 coordination numbers. No formation energy or thermal conductivity was compared. Those cases had ε∞ from VASP's finite field at one k-point, so the index and κ with our DFT code's ε∞ haven't been compared with measurements.", "properties": {"density": {"bar": "met", "least_change_taken_as_resolved": "12%"}, "Young's modulus": {"bar": "missed, with an error in a change of 21% (23% among films), against a bar of 11% and 64% for predicting no change", "least_change_taken_as_resolved": "26%"}, "refractive index": {"bar": "missed, with an error in a change of 4.1% among films, against a bar of 3.5% and 19% for predicting no change", "least_change_taken_as_resolved": "7%"}, "dielectric constant κ": {"bar": "missed, with an error in a change of 37% (45% among films), against a bar of 15% and 90% for predicting no change", "least_change_taken_as_resolved": "57%"}, "mean bond length": {"bar": "missed, with an error in a change of 2.7% among films, against a bar of 2% and 22% for predicting no change", "least_change_taken_as_resolved": "4%"}, "mean coordination number": {"bar": "missed, with an error in a change of 13% (15% among films), against a bar of 10% and 69% for predicting no change", "least_change_taken_as_resolved": "17%"}}}, "atoms_in_the_cell": {"Ga": 12, "O": 66, "Sn": 24}, "density_g_per_cm3": 6.284, "youngs_modulus_gpa": 138.506, "mean_coordination": 5.583, "mean_bond_length_angstrom": 2.025, "formation_energy_ev_per_atom": -1.799, "static_dielectric_constant": 13.355, "refractive_index": 2.105, "bulk_modulus_gpa": 130.298, "shear_modulus_gpa": 52.352, "electronic_dielectric_constant": 4.216, "hse06_gap_between_levels_at_gamma_ev": 2.318, "failures": [], "structure_from_the_learned_potential": {"cubic_cell_side_angstrom": 10.805, "positions_angstrom": {"Ga": [[0.725, 3.249, 4.17], [9.201, 5.626, 3.817], [1.075, 4.28, 8.495], [10.142, 7.63, 2.064], [4.488, 8.416, 10.727], [2.984, 2.143, 6.755], [2.784, 7.869, 4.858], [0.379, 5.968, 5.962], [5.232, 3.685, 7.582], [4.606, 1.302, 9.85], [7.993, 1.172, 9.303], [2.477, 6.512, 1.671]], "O": [[5.186, 0.591, 1.236], [9.03, 5.601, 10.457], [5.159, 8.422, 1.774], [3.002, 6.536, 3.386], [5.075, 9.583, 6.816], [3.699, 6.619, 0.298], [0.394, 10.567, 4.013], [9.446, 7.509, 3.8], [10.64, 4.759, 4.615], [10.615, 9.42, 1.713], [4.423, 2.05, 8.099], [7.958, 5.338, 8.125], [2.007, 4.697, 0.968], [10.248, 5.674, 2.14], [0.534, 2.433, 2.482], [6.978, 0.516, 6.104], [4.391, 3.866, 1.584], [2.443, 3.782, 3.531], [2.932, 4.973, 8.779], [1.64, 2.547, 8.052], [1.404, 2.125, 5.383], [1.655, 10.315, 9.175], [8.585, 1.014, 2.683], [5.502, 4.179, 9.476], [4.235, 6.851, 5.533], [6.97, 7.902, 6.539], [9.773, 1.044, 8.545], [6.311, 8.946, 10.32], [6.222, 5.741, 0.786], [0.666, 0.619, 0.462], [4.435, 7.826, 8.829], [3.179, 2.425, 10.641], [6.47, 7.711, 4.052], [6.552, 3.212, 6.324], [3.834, 3.77, 6.284], [7.98, 7.758, 8.986], [4.006, 1.517, 5.111], [2.999, 9.269, 0.858], [2.126, 5.538, 6.238], [8.154, 5.262, 5.413], [5.769, 10.61, 3.811], [2.499, 8.138, 6.974], [0.556, 5.972, 9.345], [3.174, 9.492, 4.084], [7.644, 5.6, 2.852], [0.966, 7.324, 0.993], [10.666, 10.074, 6.663], [10.278, 8.564, 9.874], [5.427, 4.941, 4.123], [4.351, 10.323, 9.415], [6.395, 1.566, 10.185], [7.776, 10.319, 8.354], [8.402, 8.077, 1.303], [10.455, 4.678, 7.303], [10.08, 7.241, 6.722], [2.812, 0.87, 2.667], [2.468, 0.272, 6.657], [0.279, 3.369, 10.051], [0.988, 7.541, 4.781], [8.575, 9.789, 5.092], [7.486, 3.333, 0.958], [8.065, 2.961, 8.771], [5.432, 5.585, 7.268], [9.238, 2.243, 5.899], [6.383, 2.439, 3.161], [8.481, 0.262, 0.15]], "Sn": [[6.243, 4.26, 2.322], [6.764, 7.28, 2.07], [7.422, 4.481, 10.015], [8.413, 9.144, 10.367], [10.433, 0.554, 2.278], [8.54, 3.801, 6.895], [7.068, 1.302, 1.392], [3.492, 4.98, 4.701], [1.08, 9.323, 0.096], [4.255, 10.145, 2.441], [6.567, 9.444, 5.227], [0.721, 1.385, 9.389], [3.878, 4.653, 10.558], [3.239, 9.765, 7.866], [2.609, 2.698, 1.799], [9.55, 6.604, 8.573], [6.287, 8.798, 8.274], [3.568, 6.468, 7.517], [10.295, 8.782, 5.226], [5.942, 1.746, 4.977], [6.366, 6.22, 5.537], [0.052, 5.078, 0.346], [9.049, 0.394, 6.638], [2.212, 0.437, 4.642]]}}, "structure_relaxed_by_dft": {"cubic_cell_side_angstrom": 10.781, "positions_angstrom": {"Ga": [[0.734, 3.24, 4.111], [9.145, 5.572, 3.751], [1.135, 4.297, 8.469], [10.032, 7.585, 2.056], [4.427, 8.642, 10.698], [3.036, 2.143, 6.779], [2.784, 7.862, 4.867], [0.372, 5.931, 5.929], [5.267, 3.676, 7.6], [4.571, 1.268, 9.921], [8.06, 1.091, 9.287], [2.424, 6.589, 1.7]], "O": [[5.127, 0.627, 1.192], [9.032, 5.548, 10.423], [5.134, 8.551, 1.77], [3.036, 6.547, 3.381], [5.073, 9.555, 6.82], [3.559, 6.893, 0.268], [0.393, 10.547, 3.99], [9.372, 7.46, 3.801], [10.594, 4.728, 4.582], [10.483, 9.372, 1.73], [4.442, 2.052, 8.155], [8.005, 5.269, 8.058], [2.092, 4.765, 0.935], [10.215, 5.624, 2.121], [0.508, 2.437, 2.424], [6.998, 0.524, 6.142], [4.403, 3.67, 1.338], [2.458, 3.786, 3.461], [3.036, 5.005, 8.849], [1.678, 2.578, 8.023], [1.423, 2.171, 5.377], [1.641, 10.219, 9.168], [8.519, 1.063, 2.687], [5.595, 4.238, 9.468], [4.239, 6.819, 5.528], [7.004, 7.879, 6.513], [9.885, 0.992, 8.58], [6.291, 8.993, 10.283], [5.879, 5.784, 0.919], [0.524, 0.555, 0.468], [4.469, 7.776, 8.793], [2.848, 1.966, 10.598], [6.407, 7.71, 4.065], [6.577, 3.209, 6.305], [3.871, 3.779, 6.289], [7.894, 7.631, 9.022], [4.029, 1.493, 5.163], [2.892, 9.352, 0.959], [2.122, 5.497, 6.255], [8.12, 5.215, 5.337], [5.778, 10.614, 3.803], [2.491, 8.095, 6.944], [0.592, 5.992, 9.285], [3.168, 9.505, 4.139], [7.579, 5.594, 2.757], [0.89, 7.303, 0.98], [10.709, 9.996, 6.626], [10.209, 8.492, 9.841], [5.389, 4.92, 4.082], [4.287, 10.254, 9.447], [6.414, 1.562, 10.125], [7.839, 10.217, 8.336], [8.293, 7.994, 1.288], [10.468, 4.637, 7.265], [10.032, 7.211, 6.687], [2.821, 0.955, 2.736], [2.452, 0.285, 6.687], [0.316, 3.392, 10.052], [0.985, 7.488, 4.737], [8.577, 9.784, 5.062], [7.467, 3.359, 0.938], [8.127, 2.85, 8.653], [5.472, 5.582, 7.26], [9.287, 2.194, 5.827], [6.315, 2.426, 3.131], [8.445, 0.215, 0.192]], "Sn": [[6.171, 4.23, 2.301], [6.632, 7.301, 2.105], [7.551, 4.32, 9.888], [8.362, 9.083, 10.35], [10.354, 0.547, 2.285], [8.592, 3.766, 6.796], [7.029, 1.308, 1.362], [3.469, 4.95, 4.696], [1.009, 9.305, 0.118], [4.195, 10.211, 2.482], [6.576, 9.45, 5.235], [0.901, 1.417, 9.459], [4.127, 5.034, 10.598], [3.216, 9.713, 7.85], [2.564, 2.704, 1.691], [9.537, 6.605, 8.55], [6.292, 8.714, 8.247], [3.592, 6.437, 7.497], [10.265, 8.729, 5.189], [5.959, 1.739, 4.982], [6.357, 6.198, 5.522], [0.118, 5.111, 0.327], [9.123, 0.381, 6.658], [2.183, 0.464, 4.673]]}}, "run_times": ["r²SCAN response to a field in our DFT code, 4 runs (97 to 102 atoms): 28 to 31 s each on one H100."]}